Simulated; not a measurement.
{"series": "Wet etching by water, with 2 further water molecules: Si–OSiH₃, with F or OSiH₃ on the centre", "what_changes": "the number of OSiH₃ groups on the centre", "about": "These values are gathered from the members' own records, and the series may have further members that aren't given here. A pair of members is compared in the methods that have both. The methods disagree on it if two put it in opposite orders, each by more than any stated margin, and it's otherwise too close to tell if one is within that margin. Signs are counted likewise. A percentage is null where the mean size is within the margin. Agreement between methods doesn't show that they're right.", "quantities": [{"quantity": "the free-energy barrier at 25 °C, in kJ/mol, as the largest rise from the separate reactants, their complex or an intermediate", "methods_and_checks": ["Each cluster is a free molecule, whose name gives the bond that breaks after a dash, or as atoms 1 and 2 of its SMILES, and one step's rate isn't a film's etch rate. The functionals' values are def2-TZVPD single points by PySCF 2.15.1, in SMD water unless another continuum is named, on B3LYP-D4's structures, which a learned potential proposed, and with B3LYP-D4's vibrations. Any CCSD(T) is Psi4 1.11's DLPNO, with MP2's correction to the basis limit and ωB97M-V's solvation. The separate reactants are the cluster alone, and the etchant with its waters, each at 1 mol/L but for water, which is pure. Every method's barrier is along the path whose top is the lowest found by ωB97M-V, though it may start from a minimum beside that path, and every method's highest free energy is on that same path, which needn't be the lowest by the other methods. These calculations missed their check against measurements. ωB97M-V's barriers are 13 kJ/mol (17%) off on average for molecules in water, and order 49 of 53 clearly different pairs rightly, but its differences are about as far off as the measured ones are large. Against films' etch rates it's 27 kJ/mol (30%) off for Si, Ge and their compounds, and 44 (54%) too low for metals' oxides. It orders only 24 of 35 clear pairs of films rightly, and wrongly makes nitride faster than silica in dilute HF, and Ge slower than Si in H₂O₂."], "members": [{"member": "SiF₃–OSiH₃", "note": "Associative.", "ωB97M-V": 31.9, "PBE0-D3(BJ)": 35.0, "r²SCAN-D4": 27.4, "LC-ωPBE-D3(BJ)": 37.0, "CCSD(T)": 42.5, "ωB97M-V in C-PCM": 35.2}, {"member": "Si(OSiH₃)F₂–OSiH₃", "note": "Associative.", "ωB97M-V": 59.1, "PBE0-D3(BJ)": 58.1, "r²SCAN-D4": 48.8, "LC-ωPBE-D3(BJ)": 59.2, "CCSD(T)": 71.7, "ωB97M-V in C-PCM": 63.9}], "agreement": {"margin": 4.0, "all methods": {"on_each_member's_sign": {"agree": 2, "disagree": 0}, "on_each_pair's_order": {"agree": 1, "disagree": 0}}, "PBE0-D3(BJ) against ωB97M-V": {"on_each_member's_sign": {"agree": 2, "disagree": 0}, "on_each_pair's_order": {"agree": 1, "disagree": 0}, "mean_difference": 1.05, "mean_absolute_difference_as_percent_of_the_mean_size": 4.5, "mean_absolute_difference_in_changes_between_members_as_percent_of_their_mean_size": 15.1}, "r²SCAN-D4 against ωB97M-V": {"on_each_member's_sign": {"agree": 2, "disagree": 0}, "on_each_pair's_order": {"agree": 1, "disagree": 0}, "mean_difference": -7.4, "mean_absolute_difference_as_percent_of_the_mean_size": 16.3, "mean_absolute_difference_in_changes_between_members_as_percent_of_their_mean_size": 21.3}, "LC-ωPBE-D3(BJ) against ωB97M-V": {"on_each_member's_sign": {"agree": 2, "disagree": 0}, "on_each_pair's_order": {"agree": 1, "disagree": 0}, "mean_difference": 2.6, "mean_absolute_difference_as_percent_of_the_mean_size": 5.7, "mean_absolute_difference_in_changes_between_members_as_percent_of_their_mean_size": 18.4}, "CCSD(T) against ωB97M-V": {"on_each_member's_sign": {"agree": 2, "disagree": 0}, "on_each_pair's_order": {"agree": 1, "disagree": 0}, "mean_difference": 11.6, "mean_absolute_difference_as_percent_of_the_mean_size": 25.5, "mean_absolute_difference_in_changes_between_members_as_percent_of_their_mean_size": 7.4}, "ωB97M-V in C-PCM against ωB97M-V": {"on_each_member's_sign": {"agree": 2, "disagree": 0}, "on_each_pair's_order": {"agree": 1, "disagree": 0}, "mean_difference": 4.05, "mean_absolute_difference_as_percent_of_the_mean_size": 8.9, "mean_absolute_difference_in_changes_between_members_as_percent_of_their_mean_size": 5.5}}}, {"quantity": "the path's highest free energy above the separate reactants at 25 °C, in kJ/mol", "methods_and_checks": ["Each cluster is a free molecule, whose name gives the bond that breaks after a dash, or as atoms 1 and 2 of its SMILES, and one step's rate isn't a film's etch rate. The functionals' values are def2-TZVPD single points by PySCF 2.15.1, in SMD water unless another continuum is named, on B3LYP-D4's structures, which a learned potential proposed, and with B3LYP-D4's vibrations. Any CCSD(T) is Psi4 1.11's DLPNO, with MP2's correction to the basis limit and ωB97M-V's solvation. The separate reactants are the cluster alone, and the etchant with its waters, each at 1 mol/L but for water, which is pure. Every method's barrier is along the path whose top is the lowest found by ωB97M-V, though it may start from a minimum beside that path, and every method's highest free energy is on that same path, which needn't be the lowest by the other methods. These calculations missed their check against measurements. ωB97M-V's barriers are 13 kJ/mol (17%) off on average for molecules in water, and order 49 of 53 clearly different pairs rightly, but its differences are about as far off as the measured ones are large. Against films' etch rates it's 27 kJ/mol (30%) off for Si, Ge and their compounds, and 44 (54%) too low for metals' oxides. It orders only 24 of 35 clear pairs of films rightly, and wrongly makes nitride faster than silica in dilute HF, and Ge slower than Si in H₂O₂."], "members": [{"member": "SiF₃–OSiH₃", "ωB97M-V": 31.9, "PBE0-D3(BJ)": 35.0, "r²SCAN-D4": 27.4, "LC-ωPBE-D3(BJ)": 37.0, "CCSD(T)": 42.5, "ωB97M-V in C-PCM": 35.2}, {"member": "Si(OSiH₃)F₂–OSiH₃", "ωB97M-V": 59.1, "PBE0-D3(BJ)": 58.1, "r²SCAN-D4": 48.8, "LC-ωPBE-D3(BJ)": 59.2, "CCSD(T)": 71.7, "ωB97M-V in C-PCM": 63.9}], "agreement": {"margin": 4.0, "all methods": {"on_each_member's_sign": {"agree": 2, "disagree": 0}, "on_each_pair's_order": {"agree": 1, "disagree": 0}}, "PBE0-D3(BJ) against ωB97M-V": {"on_each_member's_sign": {"agree": 2, "disagree": 0}, "on_each_pair's_order": {"agree": 1, "disagree": 0}, "mean_difference": 1.05, "mean_absolute_difference_as_percent_of_the_mean_size": 4.5, "mean_absolute_difference_in_changes_between_members_as_percent_of_their_mean_size": 15.1}, "r²SCAN-D4 against ωB97M-V": {"on_each_member's_sign": {"agree": 2, "disagree": 0}, "on_each_pair's_order": {"agree": 1, "disagree": 0}, "mean_difference": -7.4, "mean_absolute_difference_as_percent_of_the_mean_size": 16.3, "mean_absolute_difference_in_changes_between_members_as_percent_of_their_mean_size": 21.3}, "LC-ωPBE-D3(BJ) against ωB97M-V": {"on_each_member's_sign": {"agree": 2, "disagree": 0}, "on_each_pair's_order": {"agree": 1, "disagree": 0}, "mean_difference": 2.6, "mean_absolute_difference_as_percent_of_the_mean_size": 5.7, "mean_absolute_difference_in_changes_between_members_as_percent_of_their_mean_size": 18.4}, "CCSD(T) against ωB97M-V": {"on_each_member's_sign": {"agree": 2, "disagree": 0}, "on_each_pair's_order": {"agree": 1, "disagree": 0}, "mean_difference": 11.6, "mean_absolute_difference_as_percent_of_the_mean_size": 25.5, "mean_absolute_difference_in_changes_between_members_as_percent_of_their_mean_size": 7.4}, "ωB97M-V in C-PCM against ωB97M-V": {"on_each_member's_sign": {"agree": 2, "disagree": 0}, "on_each_pair's_order": {"agree": 1, "disagree": 0}, "mean_difference": 4.05, "mean_absolute_difference_as_percent_of_the_mean_size": 8.9, "mean_absolute_difference_in_changes_between_members_as_percent_of_their_mean_size": 5.5}}}, {"quantity": "the free energy of the whole reaction with the neutral reagent, between separate molecules with no explicit water at 25 °C, in kJ/mol", "methods_and_checks": ["Each cluster is a free molecule, whose name gives the bond that breaks after a dash, or as atoms 1 and 2 of its SMILES, and one step's rate isn't a film's etch rate. The functionals' values are def2-TZVPD single points by PySCF 2.15.1, in SMD water unless another continuum is named, on B3LYP-D4's structures, which a learned potential proposed, and with B3LYP-D4's vibrations. Any CCSD(T) is Psi4 1.11's DLPNO, with MP2's correction to the basis limit and ωB97M-V's solvation. The separate reactants are the cluster alone, and the etchant with its waters, each at 1 mol/L but for water, which is pure.", "Against eight measured equilibria, ωB97M-V's net reactions are 28 kJ/mol (109%) too favourable for the four in which HF replaces a borate's OH, and 6 (47%) off on average for the rest."], "members": [{"member": "SiF₃–OSiH₃", "ωB97M-V": 1.5, "PBE0-D3(BJ)": 1.7, "r²SCAN-D4": 0.1, "LC-ωPBE-D3(BJ)": 3.7, "CCSD(T)": 4.0, "ωB97M-V in C-PCM": 2.2}, {"member": "Si(OSiH₃)F₂–OSiH₃", "ωB97M-V": 6.5, "PBE0-D3(BJ)": 7.6, "r²SCAN-D4": 5.5, "LC-ωPBE-D3(BJ)": 9.4, "CCSD(T)": 9.1, "ωB97M-V in C-PCM": 7.0}], "agreement": {"margin": 4.0, "all methods": {"on_each_member's_sign": {"agree": 1, "disagree": 0, "too_close_to_tell": 1}, "on_each_pair's_order": {"agree": 1, "disagree": 0}}, "PBE0-D3(BJ) against ωB97M-V": {"on_each_member's_sign": {"agree": 1, "disagree": 0, "too_close_to_tell": 1}, "on_each_pair's_order": {"agree": 1, "disagree": 0}, "mean_difference": 0.65, "mean_absolute_difference_as_percent_of_the_mean_size": null, "mean_absolute_difference_in_changes_between_members_as_percent_of_their_mean_size": 18.0}, "r²SCAN-D4 against ωB97M-V": {"on_each_member's_sign": {"agree": 1, "disagree": 0, "too_close_to_tell": 1}, "on_each_pair's_order": {"agree": 1, "disagree": 0}, "mean_difference": -1.2, "mean_absolute_difference_as_percent_of_the_mean_size": null, "mean_absolute_difference_in_changes_between_members_as_percent_of_their_mean_size": 8.0}, "LC-ωPBE-D3(BJ) against ωB97M-V": {"on_each_member's_sign": {"agree": 1, "disagree": 0, "too_close_to_tell": 1}, "on_each_pair's_order": {"agree": 1, "disagree": 0}, "mean_difference": 2.55, "mean_absolute_difference_as_percent_of_the_mean_size": null, "mean_absolute_difference_in_changes_between_members_as_percent_of_their_mean_size": 14.0}, "CCSD(T) against ωB97M-V": {"on_each_member's_sign": {"agree": 1, "disagree": 0, "too_close_to_tell": 1}, "on_each_pair's_order": {"agree": 1, "disagree": 0}, "mean_difference": 2.55, "mean_absolute_difference_as_percent_of_the_mean_size": null, "mean_absolute_difference_in_changes_between_members_as_percent_of_their_mean_size": 2.0}, "ωB97M-V in C-PCM against ωB97M-V": {"on_each_member's_sign": {"agree": 1, "disagree": 0, "too_close_to_tell": 1}, "on_each_pair's_order": {"agree": 1, "disagree": 0}, "mean_difference": 0.6, "mean_absolute_difference_as_percent_of_the_mean_size": null, "mean_absolute_difference_in_changes_between_members_as_percent_of_their_mean_size": 4.0}}}]}